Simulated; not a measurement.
{"formula": "SrRu4Sb12", "space_group": "Im-3", "property": "Raman spectrum", "method": {"name": "harmonic modes at Γ, from force constants by perturbation theory in r²SCAN", "program": "The DFT code, with our own scripts for the modes and their symmetries", "known_error": "In our tests on 8 metals, half of 23 measured Raman lines were met within 2.1%, but three were 13 to 15% off."}, "notes": ["Only a few kinds of bond are examined in naming a mode's motion, so it may also stretch others.", "The lines' areas aren't calculated.", "The k-points can move a metal's low modes far: in our tests a denser mesh raised one by half in one metal, and made a large imaginary one real in another.", "The values leave out spin–orbit coupling."], "caution": "Some of these results are doubtful; see the notes after them.", "values": {"lines_allowed_by_symmetry": 8, "strongest_line_cm-1": null, "strongest_line_percent_of_area": null, "strongest_line_efficiency_1e-9_per_cm_per_sr": null, "total_efficiency_1e-9_per_cm_per_sr": null, "lines": [{"frequency_cm-1": 90, "symmetry": "Tg", "kinetic_energy_and_motion": "Sb 100%"}, {"frequency_cm-1": 104, "symmetry": "Tg", "kinetic_energy_and_motion": "Sb 100%"}, {"frequency_cm-1": 129, "symmetry": "Eg", "kinetic_energy_and_motion": "Sb 100%"}, {"frequency_cm-1": 145, "symmetry": "Ag", "kinetic_energy_and_motion": "Sb 100%"}, {"frequency_cm-1": 152, "symmetry": "Tg", "kinetic_energy_and_motion": "Sb 100%; stretches Ru–Sb"}, {"frequency_cm-1": 157, "symmetry": "Eg", "kinetic_energy_and_motion": "Sb 100%"}, {"frequency_cm-1": 161, "symmetry": "Ag", "kinetic_energy_and_motion": "Sb 100%"}, {"frequency_cm-1": 180, "symmetry": "Tg", "kinetic_energy_and_motion": "Sb 100%; stretches Ru–Sb"}], "optical_modes_by_where_symmetry_allows_them": {"Raman": "2Ag + 2Eg + 4Tg", "infrared": "8Tu", "neither Raman nor infrared": "2Au + 2Eu"}}, "structure": {"cell": {"a": 9.355}, "sites": [["Sr", "2a", 0, 0, 0], ["Ru", "8c", 0.25, 0.25, 0.25], ["Sb", "24g", 0, 0.1586, 0.3433]], "relaxed_in": "r²SCAN", "starting_structure": "a calculated one from the Materials Project"}, "ground_state": {"method": "r²SCAN", "program": "dft", "energy_above_hull_meV_per_atom": 0, "magnetic_order": "none"}, "notes_on_the_results": {"notes": ["In r²SCAN the crystal has no gap, so any laser would be in resonance.", "A separate calculation of its harmonic spectrum, by frozen waves, found no imaginary mode at its own wavevectors."]}, "run_times": {"this_property": ["r²SCAN DFPT Γ-point phonons with their ground state (17 atoms, 6×6×6 k-mesh): 30 min on 16 vCPUs (AMD EPYC)."]}}